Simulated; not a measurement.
{"formula": "Mg2Sn3O8", "space_group": "P6_3mc", "property": "Mössbauer parameters", "of": {"nucleus": "119Sn"}, "method": {"name": "r²SCAN", "program": "dft", "known_error": "In our tests its isomer shifts missed 27 measured ones by 0.12 mm/s on average, and its splittings were typically a quarter off, and too large for tin(II)."}, "notes": ["The parameters are for atoms at rest. Velocities are for the γ ray of 23.87 keV. The splitting has the sign of eQVzz, for the excited level's tabulated quadrupole moment Q of −132 mb (Stone, IAEA, INDC(NDS)-0833, 2021).", "The isomer shift is against CaSnO₃ or SnO₂, from the density at the nucleus by a straight line that is fitted to the measured shifts of 27 sites. How well it ranks similar crystals hasn't been tested.", "Spin–orbit coupling is left out, which can move the gradients at and beside Sn. In our tests it moved some heavy elements' by next to nothing, and Bi's in Bi₂Se₃ by over half.", "The remaining notes are on the crystal's structure and ground state.", "The gap in r²SCAN is typically 20 to 30% too narrow, by our tests."], "caution": "The crystal's structure or ground state is in some doubt; see the notes after the results.", "values": {"sites": {"Sn": {"isomer_shift_mm_per_s": 0.23, "quadrupole_splitting_mm_per_s": -0.89, "Vzz_1e21_V_per_m2": 10.6, "asymmetry": 0.26, "Vzz_axis": "at 77° to its shortest bond (to O)"}}}, "structure": {"cell": {"a": 6.245, "c": 9.33}, "sites": [["Mg", "2b", "1/3", "2/3", 0], ["Mg", "2b", "1/3", "2/3", 0.3733], ["Sn", "6c", 0.1644, 0.8356, 0.6597], ["O", "2a", 0, 0, 0.0455], ["O", "2b", "1/3", "2/3", 0.7798], ["O", "6c", 0.1692, 0.8308, 0.2618], ["O", "6c", 0.4817, 0.5183, 0.5326]], "relaxed_in": "r²SCAN", "starting_structure": "a calculated one from the Materials Project"}, "ground_state": {"method": "r²SCAN", "program": "dft", "energy_above_hull_meV_per_atom": 67, "magnetic_order": "none"}, "notes_on_the_results": {"notes": ["By Löwdin's projections, Sn's valence shell holds 0.84 s and 1.49 p electrons, of which the p orbital along the axis of Vzz holds 0.48 electrons, and the two across it 0.51 each on average. These counts move charge from anions to cations, so they compare only between sites with like neighbours, and to about 0.03 electron. In our tests an imbalance of under 0.2 electron followed the gradient poorly. In a few test crystals an s electron was worth about +3.6 mm/s of shift, and a p electron −0.4.", "The remaining notes are on the crystal's structure and ground state.", "Learned potentials relaxed some other structures of this formula and put them higher, and DFT didn't calculate them, so one may still be lower."]}, "run_times": {"this_property": ["r²SCAN single point with electric field gradients (26 atoms, 144 k-points): 19 s on 4 vCPUs (AMD EPYC).", "r²SCAN single point (26 atoms, 144 k-points): 24 s on 4 vCPUs (AMD EPYC).", "Together these used 2.9 vCPU-minutes."]}}